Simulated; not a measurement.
{"material": "amorphous Sc₀.₉Mg₀.₁O₁.₄₅ on InP", "family": "amorphous insulators on silicon, germanium and other cubic channels", "design": {"channel": "InP", "host": "Sc", "guest": "Mg", "share": 0.1, "nitrogen": 0}, "what": "band alignment of amorphous Sc₀.₉Mg₀.₁O₁.₄₅ and InP(001), as the mean of 10 stacks", "method": "A stack is periodic, with two abrupt interfaces on InP(001), and has no native oxide, interlayer or hydrogen. No fixed charge is added. Both of the channel's faces end in In. The insulator has just enough extra anions to take the electrons of the faces' cut bonds. The insulator was melted and quenched between the faces by the learned potential PET-MAD, with every mass set to 25 u, under restraints that keep the channel whole, its back bonds free of anions, the anions apart and the film unpolarised. Then r²SCAN relaxed it for up to about eight steps at one k-point, with the channel's inner planes held, and lined up the two sides by the potentials at their atoms. The insulator's edges are medians over 6 cells of the glass alone, which PET-MAD quenched and r²SCAN relaxed. They are from PBE0 with 1/ε∞ of exact exchange, in one snapshot of PET-MAD's zero-point and 300 K vibrations. The channel's edges are HSE06's at r²SCAN's lattice, with the valence edge raised as spin–orbit coupling raises r²SCAN's. The code is our DFT code, but for the channel's lattice and spin–orbit shift and the glass's ε∞, which are VASP's. VASP is version 6.6.1, in our patched build r9 for the channel, and our patched build r10 for the permittivity. Stacks and cells of the glass are tested by their structures, with limits of our own, and those that fail are left out of the means. A stack fails if no chain of bonds leads through its insulator, if it holds a molecule of N₂, or if it partly crystallised. A cell of the glass fails for either of the last two reasons, and also counts as partly crystallised if neighbouring cations' bond-order vectors q₆ overlap by over 0.5 on average. One with a bond between two anions is also run in r²SCAN on 2×2×2 k-points, and fails unless it has a gap of at least 0.5 eV there. Any that fail several tests are counted under only one. The method's own check against measurements was made without these tests. PET-MAD gives forces in two ways, as the gradient of its energy and by a quicker direct prediction, which needn't agree with it. The glass alone was quenched with the gradient. The stacks, and the glasses in the method's own check against measurements, were quenched with the direct forces. On average, the middles of the stacks' films are 86% as dense as the glass. The optical permittivity is from r²SCAN in VASP.", "check_against_measurements": {"summary": "This method failed its check, against internal photoemission from one group on 12 channels and photoemission from seven groups on silicon. Between channels, a change in the insulator's conduction edge over the channel's valence edge was 0.68 eV off (root mean square), where 0.5 was allowed and predicting no change gives 0.70. A change of insulator was 0.69 eV off for electrons, against 0.64, and 0.87 for holes, against 0.92. Without silica, both were about twice as far off as predicting no change. Against internal photoemission, the conduction edges of insulators other than silica lay 0.5 eV too low on silicon, on average, and 0.5 eV too high on germanium. Barriers for holes were 0.7 eV too high on average, and Al₂O₃'s and HfO₂'s on silicon 0.9 to 2.3 eV too high. Nine of the alloy channels weren't compared, SiGe among them. The channel's gap, which the barrier for electrons subtracts, is unchecked, as are the density, the permittivity and the bonds.", "properties": {}}, "caveats": ["The potential feels no long-range field, and it sets where the ions near the interface end up, and so the interface's dipole. Melting eight pairs again in r²SCAN moved their mean barriers by up to 0.7 eV, and the standard errors leave that out.", "A stack has a gap if r²SCAN gives it over 0.3 eV at its one k-point. The others are averaged in, and the mean is unsound if they are the majority.", "By our own rule, a cell is partly crystallised if its cations' strongest Bragg peak is over half a perfect crystal's. Glassy ones have 0.15 to 0.4 of it, and some lie between.", "The hybrid's gaps of these glasses can miss those of real films by about 2 eV either way. Silica's is 9.9 eV against a measured 8.9 (Afanas'ev and Stesmans, 2000)."], "percent_of_stacks_with_a_gap": 100.0, "channel_gap_ev": 1.329, "values": {"electron_barrier_ev": 2.69, "hole_barrier_ev": 1.968, "insulator_gap_ev": 5.988, "density_g_cm3": 3.654, "optical_permittivity": 4.114}, "standard_errors_of_sampling": {"electron_barrier_ev": 0.093, "hole_barrier_ev": 0.083, "insulator_gap_ev": 0.076, "density_g_cm3": 0.031, "optical_permittivity": 0.032}, "standard_deviation_between_stacks_ev": 0.236, "with_the_glass_edges_from": {"r2scan": {"electron_barrier_ev": 1.901, "hole_barrier_ev": 1.059}, "hse06": {"electron_barrier_ev": 2.412, "hole_barrier_ev": 1.739}, "dielectric_dependent_pbe0_at_rest": {"electron_barrier_ev": 2.756, "hole_barrier_ev": 2.105}}, "tests_of_the_structures": {"stacks": {"calculated": 10, "passed": 10}, "cells_of_the_glass": {"calculated": 6, "passed": 6}}, "definitions": "The barrier for holes is the channel's valence edge less the insulator's, and that for electrons is the insulator's conduction edge less the channel's. By our own rule, the glass's valence edge passes over one filled level for every 20 anions, which in oxides usually puts it 0.2 to 0.7 eV under the highest, and with nitrogen can put it further. Its conduction edge passes over up to as many empty levels that are spread over fewer than ten atoms.", "run_times": ["r²SCAN and HSE06 on the channel's crystal in our DFT code (8 atoms): 28 s on 16 vCPUs (AMD EPYC).", "melt and quench of the insulator on the channel with PET-MAD, 10 runs (247 atoms): 612 to 2,354 s each on 16 vCPUs (AMD EPYC, Intel Xeon).", "r²SCAN relaxation of the stack in our DFT code, 10 runs (247 atoms): 289 to 484 s each on 16 vCPUs (AMD EPYC, Intel Xeon).", "melt, quench and vibrations of the glass with PET-MAD, on its energy's gradient, 6 runs (108 atoms): 1,767 to 1,915 s each on 4 vCPUs (Intel Xeon).", "r²SCAN relaxation of the glass in our DFT code, 6 runs (108 atoms): 91 to 303 s each on 16 vCPUs (AMD EPYC, Intel Xeon).", "levels of the glass in our DFT code, once with HSE06 and twice with dielectric-dependent PBE0, 6 runs (108 atoms): 228 to 357 s each on 16 vCPUs (AMD EPYC)."]}